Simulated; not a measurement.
{"formula": "Sc2ZrSb3", "space_group": "I4/mmm", "property": "electric field gradients and quadrupole couplings", "method": {"name": "r²SCAN+rVV10", "program": "dft", "known_error": "In our tests on 74 crystals, 83 quadrupole couplings of various elements lay typically 10% from the measured ones, and within 25% four times in five, though small ones can be far off."}, "notes": ["Spin–orbit coupling is left out, which can move the gradients at and beside Sb. In our tests it moved some heavy elements' by next to nothing, and Bi's in Bi₂Se₃ by over half."], "caution": "Some of these results are doubtful; see the notes after them.", "structure": {"cell": {"a": 4.132, "c": 17.512}, "sites": [["Sc", "4e", 0, 0, 0.3333], ["Zr", "2a", 0, 0, 0], ["Sb", "2b", 0, 0, 0.5], ["Sb", "4e", 0, 0, 0.1668]], "relaxed_in": "r²SCAN+rVV10", "starting_structure": "a calculated one from the Alexandria database"}, "values": {"sites": null}, "ground_state": {"method": "r²SCAN+rVV10", "program": "dft", "energy_above_hull_meV_per_atom": 33, "magnetic_order": "none"}, "notes_on_the_results": {"notes": ["The gradients are for atoms at rest. Vzz is the tensor's principal value of largest size, in 10²¹ V/m², and η its asymmetry. C_Q is the size of eQVzz/h, for ¹²¹Sb, which has spin 5/2 and Q = −543 mb (Stone, IAEA, INDC(NDS)-0833, 2021). A site's number counts its element's sites in the structure's order. None is given as a value, since a gradient at Sb didn't settle.", "At Sb1, Vzz = −0.84 along c (towards a neighbouring Sc) and η = 0, so ¹²¹Sb has C_Q = 11.0 MHz and its highest NQR line at 3.31 MHz. A coarser mesh of k-points changes it by 12%.", "The gradient at Sb2 didn't settle, since its Vzz of about +0.14 changes by 0.07 on a coarser mesh of k-points.", "By Löwdin's projections, Sb1's p orbital along the axis of Vzz holds 1.33 electrons, and the two across it 1.29 each on average. These counts move charge from anions to cations, so they compare only between sites with like neighbours, and to about 0.03 electron. In our tests an imbalance of under 0.2 electron followed the gradient poorly.", "Vzz at other sites: Sc +0.21, Zr −1.68.", "At another element's site that isn't called unsure, a coarser mesh of k-points may change the gradient by up to a quarter, or by 0.04 × 10²¹ V/m² where it is small."]}, "run_times": {"this_property": ["r²SCAN+rVV10 single point with electric field gradients, 2 runs (6 atoms): 6 s (1,600 k-points) and 8 s (2,700 k-points) on 16 vCPUs (AMD EPYC).", "r²SCAN+rVV10 single point (6 atoms, 576 k-points): 11 s on 4 vCPUs (AMD EPYC).", "Together these used 4.5 vCPU-minutes."]}}